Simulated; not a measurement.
{"formula": "MgCo6As3P", "space_group": "P-6m2", "property": "magnetic ground state among collinear orders", "method": {"name": "r²SCAN", "program": "dft", "known_error": "On metals of V to Ni other than oxides and halides in our tests, it told rightly whether a magnet has a net moment or is an antiferromagnet in 82 of 96, made strong magnets' net moments 14% too large on average, and gave moments to 13 of 22 that have no magnetic order. Its competing phases and elements may have used any of our builds. Put on one zero, their energies agreed within 0.13 meV per atom in nine of ten, but about one magnetic run in fifty ended in another state."}, "notes": ["The moments are spins alone, and a site's is that within a sphere whose radius is about 0.4 of its atom's shortest bond.", "A label such as Co1 counts that element's sites, in the structure's order.", "r²SCAN puts the magnetic metals Cr, Fe and Co too low in energy beside many of their compounds, so one that has been made can seem unstable, most of all where that element is among its competing phases.", "Plain r²SCAN's moments in the antiferromagnetic metals that we tested were about right where the measured ones are large, but 1 to 2 μB too high where those are about 2 μB or less. Plain r²SCAN also gives moments, small or large, to many metals that have no magnetic order."], "caution": "Some of these results are doubtful; see the notes after them.", "values": {"magnetic_order": "antiferromagnetic", "kind_of_order_is_decided_in_this_method": true, "net_moment_μB_per_formula_unit": 0.0, "site_moments_μB": {"Co1": [0.91, -0.91, 0.68, -0.68], "Co2": [0.56, -0.56, 0.45, -0.45]}, "list_of_orders": [{"order": "the ground state's order (spins opposed in none of the Co2–Co2 pairs at 2.57 Å, none of the Co1–Co2 pairs at 2.65 Å, 2/3 of the Co1–Co1 pairs at 2.75 Å and none at 3.98 Å)", "energy_meV_per_magnetic_atom": -6.0}, {"order": "parallel spins", "energy_meV_per_magnetic_atom": 0}, {"order": "spins opposed in none of the Co2–Co2 pairs at 2.57 Å, half of the Co1–Co2 pairs at 2.65 Å, none of the Co1–Co1 pairs at 2.75 Å and 2/3 at 3.98 Å", "energy_meV_per_magnetic_atom": 9.0}]}, "structure": {"cell": {"a": 6.732, "c": 3.456}, "sites": [["Mg", "1a", 0, 0, 0], ["Co", "3j", 0.5303, 0.4697, 0], ["Co", "3k", 0.2066, 0.7934, 0.5], ["As", "3k", 0.8169, 0.1831, 0.5], ["P", "1c", "1/3", "2/3", 0]], "relaxed_in": "r²SCAN", "starting_structure": "a calculated one from the Open Quantum Materials Database"}, "ground_state": {"method": "r²SCAN", "program": "dft", "energy_above_hull_meV_per_atom": 42}, "notes_on_the_results": {"notes": ["By their coarse meshes of k-points, the list's energies can be several meV off.", "Spins are parallel out to 2.66 Å, and opposed in 2/3 of the Co1–Co1 pairs at 2.75 Å and in none at 3.46 Å. That leaves out the Co atoms with smaller moments. The spins form (100) layers 2.2 to 3.6 Å apart, two up and two down.", "This is the lowest state found from 15 collinear starts. The list's distances and energies, per magnetic atom, are from rougher runs with fewer k-points, on the structure relaxed from parallel spins. With the two compared states relaxed and with the full k-points, this state lies 7.2 meV per magnetic atom below parallel spins. The list leaves out further states, from +11.0 up. The atoms that count as magnetic here are 2/3 of the Co.", "In its magnetic order, a distortion shifts atoms by up to 0.01 Å, which is averaged out in the structure that is given."]}}